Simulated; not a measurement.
{"formula": "YF3", "space_group": "Pnma", "property": "infrared spectrum", "method": {"name": "r²SCAN, from the harmonic vibrations at Γ and the Born charges", "program": "dft", "known_error": "In our tests of r²SCAN on 200 measured infrared and Raman lines of 41 crystals, half of the frequencies were within 1.6% and nine in ten within 7%, soft ones worst, but no intensity was compared with a measurement."}, "notes": ["By symmetry, the optical modes are 7Ag + 5B1g + 7B2g + 5B3g, seen in Raman spectra alone; 6B1u + 4B2u + 6B3u, seen in infrared spectra alone; and 5Au, seen in neither.", "The lines are at their harmonic, transverse frequencies. Stability away from Γ wasn't calculated. Only some are described one by one, mostly the strongest. Intensities are areas, averaged over directions and for a mole of the formula as it's written. A relative one has the largest as 100, and is null where symmetry forbids the line. Brackets give the direction of the field that is absorbed. Only the main shares of the kinetic energy are given. A line with no motion named may still stretch bonds.", "The remaining notes are on the crystal's structure and ground state.", "The gap of a halide in r²SCAN is typically 25 to 35% too narrow, by our tests."], "values": {"infrared_active_lines": 16, "strongest_line_cm-1": 254, "its_intensity_km_per_mol": 265, "total_intensity_km_per_mol": 1283, "highest_polar_longitudinal_frequency_cm-1": 526, "lines": [{"frequency_cm-1": 119, "symmetry": "Ag", "relative_intensity": null, "raman_active": true, "kinetic_energy": "Y 89%"}, {"frequency_cm-1": 135, "symmetry": "B1u (∥ c)", "relative_intensity": 55, "raman_active": false, "kinetic_energy": "F 73%, Y 27%"}, {"frequency_cm-1": 216, "symmetry": "B2u (∥ b)", "relative_intensity": 72, "raman_active": false, "kinetic_energy": "F 73%, Y 27%"}, {"frequency_cm-1": 231, "symmetry": "B3u (∥ a)", "relative_intensity": 29, "raman_active": false, "kinetic_energy": "F 92%", "motion": "stretches Y–F"}, {"frequency_cm-1": 254, "symmetry": "B3u (∥ a)", "relative_intensity": 100, "raman_active": false, "kinetic_energy": "F 72%, Y 28%"}, {"frequency_cm-1": 262, "symmetry": "B1u (∥ c)", "relative_intensity": 55, "raman_active": false, "kinetic_energy": "F 76%, Y 24%"}, {"frequency_cm-1": 305, "symmetry": "B2u (∥ b)", "relative_intensity": 30, "raman_active": false, "kinetic_energy": "F 95%"}, {"frequency_cm-1": 329, "symmetry": "B1u (∥ c)", "relative_intensity": 33, "raman_active": false, "kinetic_energy": "F 89%", "motion": "stretches Y–F"}, {"frequency_cm-1": 364, "symmetry": "B2u (∥ b)", "relative_intensity": 62, "raman_active": false, "kinetic_energy": "F 93%", "motion": "stretches Y–F"}, {"frequency_cm-1": 510, "symmetry": "B2g", "relative_intensity": null, "raman_active": true, "kinetic_energy": "F 98%", "motion": "stretches Y–F"}], "all_absorbing_lines_cm-1": [135, 173, 216, 231, 240, 254, 262, 275, 305, 320, 329, 364, 389, 401, 434, 485], "their_relative_intensities": [55, 0, 72, 29, 2, 100, 55, 0, 30, 18, 33, 62, 19, 1, 6, 2]}, "structure": {"cell": {"a": 6.376, "b": 6.863, "c": 4.377}, "sites": [["Y", "4c", 0.1311, 0.25, 0.062], ["F", "4c", 0.4774, 0.25, 0.9118], ["F", "8d", 0.1653, 0.5632, 0.8796]], "relaxed_in": "r²SCAN", "starting_structure": "a measured one from the Crystallography Open Database"}, "ground_state": {"method": "r²SCAN", "program": "dft", "energy_above_hull_meV_per_atom": 0, "magnetic_order": "none"}, "notes_on_the_results": {"notes": ["The Born charges, as means over directions and each element's atoms, are 3.79 for Y and −1.26 for F."]}, "run_times": {"this_property": ["r²SCAN DFPT Γ-point phonons, permittivity and Born charges with their ground state (16 atoms, 48 k-points): 4.9 min on 16 vCPUs (Intel Xeon)."]}}